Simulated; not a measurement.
{"formula": "Sr2Rh2Ge", "space_group": "C2/c", "property": "electric field gradients and quadrupole couplings", "method": {"name": "r²SCAN", "program": "dft", "known_error": "In our tests on 74 crystals, 83 quadrupole couplings of various elements lay typically 10% from the measured ones, and within 25% four times in five, though small ones can be far off."}, "notes": ["The gradients are for atoms at rest. Vzz is the tensor's principal value of largest size. A coupling is the size of eQVzz/h, for the isotope's tabulated quadrupole moment Q (Stone, IAEA, INDC(NDS)-0833, 2021)."], "caution": "Some of these results are doubtful; see the notes after them.", "values": {"sites": {"Sr": {"Vzz_1e21_V_per_m2": 8.75, "asymmetry": 1.0, "isotope": "87Sr", "quadrupole_coupling_size_MHz": 64.5, "highest_NQR_line_MHz": 9.83}, "Rh": {"Vzz_1e21_V_per_m2": -9.6, "asymmetry": 0.34}, "Ge": {"Vzz_1e21_V_per_m2": -6.68, "asymmetry": 0.92, "Vzz_axis": "at 19° to its shortest bond (to Rh)", "isotope": "73Ge", "quadrupole_coupling_size_MHz": 31.7, "highest_NQR_line_MHz": 4.89}}}, "structure": {"cell": {"a": 10.144, "b": 5.99, "c": 7.683, "beta": 102.04}, "sites": [["Sr", "8f", 0.1476, 0.1312, 0.1432], ["Rh", "8f", 0.1276, 0.3665, 0.508], ["Ge", "4e", 0, 0.5848, 0.25]], "relaxed_in": "r²SCAN", "starting_structure": "a calculated one from the Open Quantum Materials Database"}, "ground_state": {"method": "r²SCAN", "program": "dft", "energy_above_hull_meV_per_atom": 15, "magnetic_order": "none"}, "notes_on_the_results": {"notes": ["By Löwdin's projections, Ge's p orbital along the axis of Vzz holds 0.94 electrons, and the two across it 0.92 each on average. These counts move charge from anions to cations, so they compare only between sites with like neighbours, and to about 0.03 electron. In our tests an imbalance of under 0.2 electron followed the gradient poorly.", "At Sr and Rh, a coarser mesh of k-points may change the gradient by up to a quarter, or by 0.04 × 10²¹ V/m² where it is small.", "Where the asymmetry is near 1, Vzz's sign and axis say little.", "The remaining notes are on the crystal's structure and ground state.", "The crystal lies 15 meV per atom above another structure of this formula, one built by analogy with a form of Ca₂Pd₂Ge, in space group Fdd2."]}, "run_times": {"this_property": ["r²SCAN single point with electric field gradients, 2 runs (10 atoms): 22 s (847 k-points) and 35 s (1,764 k-points) on 16 vCPUs (AMD EPYC).", "r²SCAN single point (10 atoms, 405 k-points): 23 s on 16 vCPUs (AMD EPYC).", "Together these used 21 vCPU-minutes."]}}